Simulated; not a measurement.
{"formula": "CaZnPb", "space_group": "P6_3/mmc", "property": "optical response and colour of a metal", "method": {"name": "r²SCAN", "program": "dft", "known_error": "In our tests on 21 metals, its reflectance near 633 nm missed the measured one by 4 percentage points in the median, but by 19 to 28 in copper, TiN and AuAl₂, and in an earlier test by 38 in VN."}, "notes": ["The spectrum is that of independent particles, without local fields or spin–orbit coupling. The free electrons' damping isn't calculated, but taken as 0.1 eV. The transitions between bands are smeared by 0.1 eV, and their lifetimes, which would smooth peaks and dips, are left out.", "A reflectance is a flat surface's at normal incidence, and the colour is that of its mirror reflection in daylight. They and ε are means over polarisations. The film is free-standing and has that mean ε, and the sunlight is AM1.5G. The sphere is far smaller than the wavelength, and a value for a range is a mean over photon energy. The dip is the lowest clear local minimum from 390 to 750 nm, and its place is only rough.", "The lowest plasmon is taken as the first energy at which ε₁ rises through zero with an ε₂ under 2, or under 5 if that zero is sharp. The strongest peak of energy loss can lie far higher. Over 8 eV ε₁ often grazes zero, so the plasmon can be many eV wide, and another zero could have counted. Its energy hasn't been tested against measurement.", "The remaining notes are on the crystal's structure and ground state.", "A real form can lie above another if it is made at high pressure or temperature. DFT can also misrank two forms, as r²SCAN puts rutile above anatase, and hcp Co above bcc."], "values": {"unscreened_plasma_energy_of_free_electrons_eV": 1.71, "least_unscreened_plasma_energy_over_polarisations_eV": 0.8, "polarisation_of_plasmon_and_onset": "across c", "lowest_plasmon_eV": 12.01, "interband_onset_eV": null, "reflectance_percent": {"450 nm": 48, "550 nm": 64, "633 nm": 65, "650 nm": 64}, "permittivity_at_633_nm": {"ε1": 5.9, "ε2": 39}, "dip_in_reflectance": {"wavelength_nm": 440, "reflectance_percent": 46}, "interband_ε2": {"0.5 eV": 7.9, "0.75 eV": 8.7, "1 eV": 11, "1.25 eV": 64, "1.5 eV": 28, "2 eV": 39, "3 eV": 15, "5 eV": 5.7}, "colour_CIELAB": {"L*": 83, "a*": -3, "b*": 13, "C*": 13}, "sunlight_absorbed_by_an_opaque_piece_percent": 41, "daylight_through_a_10_nm_film_percent": 17, "width_of_hyperbolic_range_eV": 0.0, "absorption_of_a_small_sphere_in_water_um2_per_um3": {"400 to 700 nm": 18, "700 to 1350 nm": 2.6}, "mean_interband_ε2_from_800_to_2500_nm": 25}, "structure": {"cell": {"a": 4.623, "c": 8.476}, "sites": [["Ca", "2a", 0, 0, 0], ["Zn", "2c", "1/3", "2/3", 0.25], ["Pb", "2d", "1/3", "2/3", 0.75]], "relaxed_in": "r²SCAN", "starting_structure": "a calculated one from the Materials Project"}, "ground_state": {"method": "r²SCAN", "program": "dft", "energy_above_hull_meV_per_atom": 45, "magnetic_order": "none"}, "notes_on_the_results": {"notes": ["The free electrons' plasma energy is 1.71 eV (2.0 across c and 0.8 along c). The plasmon is given for light polarised across c, where the crystal conducts best. That polarisation's ε₁ first rises through zero at 0.32 eV, but with an ε₂ of 20 that is too damped to count as a plasmon. The lowest zero that is sharp, or has little loss, is the plasmon at 12.01 eV.", "Up to 8 eV, the mean ε₂ of the transitions between bands has local peaks of 66 at 1.2 eV and 39 at 2.0 eV. For light polarised across c, the ε₂ of the transitions between bands is already over 1 at 0.3 eV, the lowest energy that is looked at, so no onset is given. A clear window, in which it stays under 1 just above the plasmon, is looked for only where the plasmon lies under 5 eV.", "At 633 nm, by axis, ε is 13 + 53i across c and −8.0 + 10i along c. Depending on the polarisation, it reflects 65% across c and 63% along c, a contrast of 2 points.", "The absorption of a small sphere of it in water has no strong, clear peak between 0.5 and 5 eV, but rises to 80 μm² per μm³ by 5 eV. The sphere's plasmon needs ε₁ near −3.5 and a small ε₂.", "From 3.62 eV to 5.64 eV, ε₁ is negative for one polarisation and positive for another, and that is the widest of several such stretches. But to count as hyperbolic it has to be larger in size than ε₂ in both, and no such range is 0.05 eV wide. Within that stretch it comes nearest at 4.60 eV, where ε is −5.9 + 6.5i across c and 2.5 + 5.3i along c.", "The remaining notes are on the crystal's structure and ground state.", "The crystal lies 45 meV per atom above another structure of this formula, one from the Materials Project in space group P6_3mc.", "Spin–orbit coupling takes the ground state's density of states at the Fermi level from 0.08 to 0.11 per eV per atom."]}, "run_times": {"this_property": ["r²SCAN single point with independent-particle optics (6 atoms, 500 k-points, 54 empty bands, k·p interpolation between the k-points): 14 min on 4 vCPUs (AMD EPYC)."]}}